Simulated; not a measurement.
{"fragment": "SiI3OCH(CH3)2", "formula": "SiC3H7OI3", "face": "C54-TiSi₂(111)", "about": "Part of a network of reactions for the thermal atomic layer deposition of TiSi2 on itself. The slab was cut from the crystal at rev-vdW-DF2's lattice (a = 4.805, b = 8.267, c = 8.541 Å), and is 6.9 Å thick, with its lowest 42% of atoms held and Si outermost. In rev-vdW-DF2 it had the lowest surface energy of 26 endings of 9 low-index faces that aren't polar, each in its smallest cell, at chemical potentials midway between those of the film's equilibria with its two neighbouring solids. In rev-vdW-DF2's tests of this slab with Cl, CO and an adatom, a finer k-mesh than the energies' moved an energy of adsorption by up to 0.01 eV (1.1%), a wider cell (where the site was the same) by 0.006 eV (0.5%), and more held layers by 0.04 eV (3.5%), where the percentages are of those energies' mean size. The film is taken to be this form of the crystal, though it may grow in another, or be amorphous.", "method": "Plane-wave PAW DFT. rev-vdW-DF2 made the structures and vibrations, from starts that learned potentials proposed, and r²SCAN+rVV10, optB88-vdW and RPBE are single points on those structures. optB88-vdW is close kin to rev-vdW-DF2, so their agreement shows little, and RPBE has no dispersion, so it binds large fragments too weakly. A star marks what is adsorbed. Each fragment is alone in its cell on a clean face, where a film that grows is crowded and rough. Energies are electronic, with no zero-point energy unless they say so. The slab is Ti24Si48, with its lowest 30 atoms held, in a cell of 1.36 nm² by 27.5 Å, with a dipole correction. Its k-mesh is 2×2 shifted for structures and 3×3 for energies, which are extrapolated from a Gaussian smearing of 0.2 eV. Each energy had a search for lower electronic states. rev-vdW-DF2's also tested for a magnet, and the other methods have spin only where it found one. Free molecules and solids were relaxed in rev-vdW-DF2 too, in cells and meshes of their own, and each method has one cutoff for them and the slab. Atoms count as bonded within 1.22 times the sum of their covalent radii plus 0.1 Å, and hollows of different stacking aren't told apart. Wavenumbers are with the slab held still, so by the reduced mass the stretch of a bond to one of its atoms is too low, by up to about half where that atom is much the lighter.", "search": "The learned potential PET-MAD relaxed 112 starts, which were made by bringing the free molecule down onto the face, so a form that lies behind a barrier isn't among them. It then tried 96 changes to the lowest. Another learned potential relaxed 144 more starts. DFT relaxed 5 of the proposed structures.", "known_errors": ["Against 9 binding energies of H, O and small molecules on Ru, Rh and Ir, derived from measurements, the mean absolute error was 0.33 eV (29% of the mean size) in rev-vdW-DF2, 0.49 (43%) in r²SCAN+rVV10, 0.33 (29%) in optB88-vdW and 0.29 (25%) in RPBE. In rev-vdW-DF2, all of them were too strong. RPBE's error is mostly that of NH₃ and two alkanes, which it binds too weakly or not at all. In rev-vdW-DF2, 7 differences between them of over 0.2 eV (0.61 on average) were 25% off, and 100% had the right sign. So rev-vdW-DF2 missed our pass mark (0.2 eV and 25%, with differences under 50% off and 85% right in sign). Trends between faces are barely tested. No measured case had a halogen, a precursor or a large ligand, or was on Mo or a compound.", "A random 75 early fragments were searched again, about three times as hard and from another seed. In rev-vdW-DF2 that found a state over 0.1 eV lower (3% of a mean formation energy) in 6 of them, by at most 0.8 eV. The larger ones among them had had about 50 to 65 starts on PET-MAD, where later ones have 112."], "adsorption_energy_eV": {"reaction": "SiI3OCH(CH3)2(g) → SiI3OCH(CH3)2*", "rev-vdW-DF2": -0.84, "r²SCAN+rVV10": -0.8, "optB88-vdW": -0.96, "RPBE": 0.42, "range": "1.38 eV, 183% of their mean size (0.16 eV without RPBE)", "signs": "differ, but only by RPBE's"}, "formation_energy_eV": {"reaction": "3 CH4(g) + H2O(g) + SiH4(g) + 3 HI(g) → SiI3OCH(CH3)2* + 7 H2(g)", "rev-vdW-DF2": -1.67, "r²SCAN+rVV10": -1.52, "optB88-vdW": -1.94, "RPBE": 0.59, "range": "2.53 eV, 177% of their mean size (0.42 eV without RPBE)", "signs": "differ, but only by RPBE's"}, "desorption": {"about": "Whole, by detailed balance with an ideal gas, assuming that every collision sticks with no barrier, on 15 sites a nm². It may react sooner. The adsorbate's atoms vibrate harmonically on a rigid slab, with imaginary modes and those under 50 cm⁻¹ raised to that, which understates the entropy of what is loosely bound.", "°C": [200, 300, 400], "rev-vdW-DF2_zero_point_change_on_adsorbing_eV": 0.0, "free_energy_of_adsorption_at_10_Pa_eV": {"rev-vdW-DF2": [0.6, 0.89, 1.17], "r²SCAN+rVV10": [0.63, 0.92, 1.2], "optB88-vdW": [0.47, 0.76, 1.04]}, "log10_rate_constant_per_s": {"rev-vdW-DF2": [10.0, 11.3, 12.2], "r²SCAN+rVV10": [10.3, 11.6, 12.5], "optB88-vdW": [8.6, 10.2, 11.3], "range": [1.7, 1.4, 1.2]}, "unbound_at_this_structure_or_too_weakly_bound_for_a_rate_in": ["RPBE"]}, "in_rev-vdW-DF2": {"bonded": "I to 1 Ti", "bonds_to_the_slab_Å": {"I15–Ti(s)": [3.18]}, "own_bonds_Å": {"C1–C5": 1.52, "C5–C7": 1.52, "C5–O11": 1.47, "O11–Si12": 1.62, "Si12–I13": 2.47, "Si12–I14": 2.44, "Si12–I15": 2.56}, "bader_charge_e": -0.05, "bader_charges_e": {"C1": 0.03, "C5": 0.44, "C7": 0.03, "O11": -1.34, "Si12": 2.01, "I13": -0.43, "I14": -0.45, "I15": -0.37}, "work_function_eV": {"clean": 4.68, "with_it": 4.46}, "d_band_centre_of_the_bonded_atoms_when_clean_eV": 1.13, "largest_move_of_a_slab_atom_Å": 0.1, "wavenumbers_cm-1": "12 15 16 28 35 39 50 67 68 76 81 95 141 163 209 223 270 342 346 412 426 456 703 873 906 915 986 1077 1124 1159 1310 1326 1351 1367 1420 1426 1435 1450 2870 2938 2943 3007 3012 3016 3025", "poses_and_their_eV_above_it_on_the_structures_mesh": [["I to 1 Ti", 0.0], ["no bond to the slab", 0.06], ["no bond to the slab", 0.08], ["I to 1 Ti", 0.12]], "structure_Å": "C1 0.00 0.00 3.19; H2 0.87 -0.61 2.90; H3 -0.10 0.82 2.47; H4 0.19 0.43 4.19; C5 -1.27 -0.83 3.21; H6 -1.45 -1.25 2.20; C7 -2.49 -0.05 3.66; H8 -2.67 0.79 2.98; H9 -3.39 -0.69 3.66; H10 -2.34 0.34 4.68; O11 -1.06 -1.94 4.15; Si12 -1.30 -3.52 3.86; I13 -3.54 -3.95 2.91; I14 -0.92 -4.67 5.98; I15 0.41 -4.41 2.18; Ti(s) -0.27 -4.01 -0.90"}, "run_times": ["a search for a fragment's poses with the learned potential PET-MAD (87 atoms): 869 s on 16 vCPUs (AMD EPYC).", "relaxations with a learned potential, and not DFT (87 atoms): 24 s on one shared H100.", "rev-vdW-DF2 relaxation of a slab, 6 runs (72 to 87 atoms): 25 to 710 s each on 16 vCPUs (AMD EPYC, Intel Xeon).", "rev-vdW-DF2 single point on a slab, with a search for lower electronic states, 4 runs (72 to 87 atoms): 23 to 352 s each on 16 vCPUs (AMD EPYC).", "r²SCAN+rVV10 single point on a slab, with a search for lower electronic states, 2 runs (72 to 87 atoms): 147 to 165 s each on 16 vCPUs (AMD EPYC).", "optB88-vdW single point on a slab, with a search for lower electronic states, 2 runs (72 to 87 atoms): 52 to 144 s each on 16 vCPUs (AMD EPYC, Intel Xeon).", "RPBE single point on a slab, with a search for lower electronic states, 2 runs (72 to 87 atoms): 37 to 43 s each on 16 vCPUs (AMD EPYC).", "rev-vdW-DF2 force constants of an adsorbate by finite differences in the DFT code, 3 runs (87 atoms): 485 to 1,784 s each on 16 vCPUs (AMD EPYC, Intel Xeon)."]}